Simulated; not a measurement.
{"formula": "CaLa2P2", "space_group": "P4/mbm", "property": "electric field gradients and quadrupole couplings", "method": {"name": "r²SCAN+rVV10", "program": "dft", "known_error": "In our tests on 74 crystals, 83 quadrupole couplings of various elements lay typically 10% from the measured ones, and within 25% four times in five, though small ones can be far off."}, "notes": ["The gradients are for atoms at rest. Vzz is the tensor's principal value of largest size. A coupling is the size of eQVzz/h, for the isotope's tabulated quadrupole moment Q (Stone, IAEA, INDC(NDS)-0833, 2021)."], "caution": "Some of these results are doubtful; see the notes after them.", "structure": {"cell": {"a": 7.937, "c": 4.108}, "sites": [["Ca", "2a", 0, 0, 0], ["La", "4h", 0.1506, 0.6506, 0.5], ["P", "4g", 0.3423, 0.8423, 0]], "relaxed_in": "r²SCAN+rVV10", "starting_structure": "a calculated one from the Alexandria database"}, "values": {"sites": {"Ca": {"Vzz_1e21_V_per_m2": -0.4, "asymmetry": 0.0, "isotope": "43Ca", "quadrupole_coupling_size_MHz": 0.397, "highest_NQR_line_MHz": 0.085}, "La": {"Vzz_1e21_V_per_m2": -12.6, "asymmetry": 0.12, "Vzz_axis": "along c", "isotope": "139La", "quadrupole_coupling_size_MHz": 62.7, "highest_NQR_line_MHz": 13.4}, "P": {"Vzz_1e21_V_per_m2": -0.79, "asymmetry": 0.08}}}, "ground_state": {"method": "r²SCAN+rVV10", "program": "dft", "energy_above_hull_meV_per_atom": 19, "magnetic_order": "none"}, "notes_on_the_results": {"notes": ["At Ca and P, a coarser mesh of k-points may change the gradient by up to a quarter, or by 0.04 × 10²¹ V/m² where it is small."]}, "run_times": {"this_property": ["r²SCAN+rVV10 single point with electric field gradients, 2 runs (10 atoms): 11 s (704 k-points) and 16 s (1,536 k-points) on 16 vCPUs (AMD EPYC)."]}}